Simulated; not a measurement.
{"property": "capture of carriers at a defect's level", "host": "wurtzite GaN", "formula": "GaN", "space_group": "P6_3mc", "defect": "an interstitial Ga", "symbol": "Ga_i", "level": "(+2/+1)", "series": ["Capture at the levels of Ga_i in wurtzite GaN", "Capture at the (+2/+1) level of Ga_i in wurtzite GaN, alone and with a neighbouring defect", "Capture at the (+2/+1) level of interstitials in wurtzite GaN", "Capture at the (+2/+1) level of interstitial Ga, in several hosts"], "method": "Every value is calculated by DFT, and not measured, in our plane-wave PAW DFT code. Each is under its method's name: the screened hybrid HSE06; DD-r²SCAN, which is r²SCAN with a share of 1/ε∞ = 0.184 of unscreened exact exchange; the middle-range hybrid HISS; or plain r²SCAN, whose gap is too narrow. The cell has 156 sites, on r²SCAN's lattice, with one mean-value k-point and smooth cutoffs centred on 480 eV (HSE06 and HISS) and 510 eV (DD-r²SCAN and r²SCAN). Each charge's start came from a search of many sites, shapes and spins in r²SCAN and HSE06, on an earlier build. HSE06 relaxed those starts. To find two states that a downhill path joins, one charge's structure is then given the other charge and relaxed. Each method relaxed both states at those spins, and followed each along the line through the minima, with closed shells kept unpolarised. Lower electronic states were searched for at both minima's structures, and not at the other points. The points take a looser SCF tolerance than the default, which moved a test's energy by under 0.2 meV. Where the carrier leaves its orbital on the defect, the difference of the two curves is extended as a straight line. Levels have Kumagai and Oba's correction (Phys. Rev. B 89, 195205), and count from that method's own band edges. The ions beyond the cell are added, as a second vibration that a point charge displaces, to the relaxation energies, Huang–Rhys factors, light, barriers and cross-sections. Cross-sections follow Alkauskas, Yan and Van de Walle (Phys. Rev. B 90, 075202), on each method's anharmonic curves. All take HSE06's electron–phonon coupling with the bands within 26 meV of the edge, uncorrected for the cell's charge, and a point charge's Sommerfeld factor at HSE06's harmonic mean mass. That analysis is by our own code. There is no spin–orbit coupling, dispersion term, vibrational entropy or narrowing of the gap by vibrations.", "lab_check": {"result": "This kind missed most of the marks that were set before it was compared with measurements. Only its levels passed. The figures are HSE06's, mostly for Si, Ge and GaN, and no gate oxide or silicon nitride was checked.", "levels": "Passed in HSE06 and DD-r²SCAN, and missed in the other two. 55 of 57 were found, and missed by 0.13 eV on average (10% of the gap), and by up to 0.67. DD-r²SCAN's missed by 0.13, HISS's by 0.18 and r²SCAN's by 0.28. Differences within a host missed by 0.14 eV, which is 90% of their mean size, though those over 0.2 eV had the right sign in 93% of pairs. The only three in oxides (Ga₂O₃ and ZnO) were all about 0.4 eV too shallow (34 to 71% of their depth). HSE06's gaps of GaN and AlN are 8% too narrow, and the other hybrids' 5 to 16% too wide. Oxides' gaps may be further off.", "relaxation_energies": "Missed. 20 were too large by 0.17 eV on average (53% of the measured mean), as an offset and not a factor, and the other hybrids' were larger still. In GaN about 0.07 eV of that comes from how the measured ones are defined. Changes within a host were good to 28%, and those over 0.1 eV had the right sign in 96% of pairs. Ten phonon energies were 37% too low, largely as they leave out the ions beyond the cell.", "light": "Missed. All 16 energies were too low, by 0.45 eV on average (17%; DD-r²SCAN's missed by 12% and HISS's by 11%) and by up to 1.3 in ZnO, though changes over 0.2 eV within a host all had the right sign. Ten widths in GaN were within 11% on average, but their order was unreliable.", "cross_sections": "Missed badly. 30 of 44 got a value. The 16 that release under three times their relaxation energy were off by a median factor of 10, and by up to 10⁵. The other 14 were off by a median factor of about 6,000, and by up to 10¹⁰ or more, nearly all too low, as were all 7 at attractive centres.", "barriers": "Missed. The cross-sections' own had a value for only 11, which missed by 0.02 eV on average, or as much as their size. Of the 16 classical barriers on the curves, 8 were under 0.1 eV, and the rest were 0.12 to 2.3 eV. So a high barrier or a small cross-section here doesn't show that the real capture is slow."}, "known_error": "A random sample, of 69 levels of 25 defects, was repeated in HSE06 in a cell about twice as large, at one k-point. In gaps over 2 eV the levels moved by 0.3% of the gap on average, the relaxation energies by 1.5% of their mean and the barriers by 5% of theirs. In narrower gaps those were 1.3%, 7% and 27%, the last mostly in a few cases. Cross-sections typically moved under twofold, but at worst by over 10⁵ (in Ge). By the later, fuller set of those repeats, about one in nine distances between the minima, and one in seven Huang–Rhys factors, moved by 10% or more. Searching 26 crossings in all coordinates changed their barriers by about 20% of their mean, and lowered 5 by over 0.1 eV. In a small cell, VASP's HSE06 repeated 172 sums of the two relaxation energies to 0.3% of their mean in the wider gaps, and to 0.5% in the narrower. In one more it ended in another electronic state, and was 55% higher. A barrier that rests on an extended curve is rough. Searching 61 defects again, with three times the random moves, found a lower state at 7 of their 183 stable charges (4%).", "definitions": "Q is the mass-weighted distance along the straight line from the higher charge's minimum (x = 0) to the lower's (x = 1). A charge's relaxation energy is its energy at the other's structure above its own minimum. Its phonon energy is from the cell's curvature along Q about that minimum, and its Huang–Rhys factor counts the phonons in its relaxation. A barrier on the curves is the least classical energy at which the two states meet, with the carrier at its band's edge. Tunnelling or a crossing off the line can make a real activation energy far lower, and a repulsive centre's field adds to it. Marcus's is (released − λ)²/4λ, for the mean relaxation energy λ, where the two are within twofold. A capture is inverted if it releases more than the final charge's relaxation energy. Light's energies are vertical ones, between the level and that band's edge. They're given where they lie in the gap and both charges keep the carrier on the defect, and don't show that it glows. A width is at half height, for a Gaussian. It takes one vibration along the line for all those in the cell, and so is narrower than they would give wherever soft and stiff ones both take part. A cross-section is for direct capture by many phonons alone, into one final structure, and is the coefficient over √(3kT/m), with the density-of-states mass. It leaves out capture through excited or hydrogen-like states, other vibrations, Auger capture and light, so a real one can be far larger. The carrier is taken to be in its band, though many oxides trap holes by themselves. A host's atom between the sites, with an empty site beside it, has sometimes just swung aside by about 1 Å, with its bonds whole. A small v is a vacancy.", "notes_with_values_in_HSE06_unless_they_name_another_method": ["Some of these results are doubtful; see the notes after them."], "band_gap_eV": {"HSE06": 3.21, "DD-r²SCAN": 3.69, "HISS": 4.06, "r²SCAN": 2.36}, "level_above_valence_band_eV": {"HSE06": 2.03, "DD-r²SCAN": 2.29, "HISS": 2.38, "r²SCAN": 1.52}, "distance_between_the_minima_u½Å": {"HSE06": 6.61, "DD-r²SCAN": 6.47, "HISS": 6.38, "r²SCAN": 6.51}, "longest_move_of_an_atom_Å": {"HSE06": 0.7, "DD-r²SCAN": 0.69, "HISS": 0.68, "r²SCAN": 0.68}, "part_of_each_relaxation_energy_from_ions_beyond_the_cell_eV": 0.14, "states": [{"charge": 2, "net_spin_μB": 1, "structure_in_HSE06": "One Ga lies between the sites, with 3 N at 1.94 to 1.95 Å and 6 Ga at 2.43 to 2.51 Å.", "relaxation_energy_eV": {"HSE06": 0.99, "DD-r²SCAN": 1.01, "HISS": 1.05, "r²SCAN": 0.91}, "phonon_energy_meV": {"HSE06": 20, "DD-r²SCAN": 20, "HISS": 20, "r²SCAN": 20}, "Huang_Rhys_factor": {"HSE06": 44.0, "DD-r²SCAN": 45.0, "HISS": 47.0, "r²SCAN": 41.0}}, {"charge": 1, "net_spin_μB": 0, "structure_in_HSE06": "One Ga lies between the sites, with 3 N at 1.90 to 2.09 Å and 6 Ga at 2.26 to 2.70 Å. Of the host's other atoms, these have drawn apart: Ga–N from 1.95 to 3.21 Å.", "relaxation_energy_eV": {"HSE06": 0.93, "DD-r²SCAN": 0.98, "HISS": 1.18, "r²SCAN": 0.75}, "phonon_energy_meV": {"HSE06": 20, "DD-r²SCAN": 21, "HISS": 22, "r²SCAN": 19}, "Huang_Rhys_factor": {"HSE06": 41.0, "DD-r²SCAN": 42.0, "HISS": 48.0, "r²SCAN": 34.0}}], "electron_capture": {"reaction": "Ga_i(+2) + e⁻ → Ga_i(+1)", "centre": "attractive", "energy_released_eV": {"HSE06": 1.18, "DD-r²SCAN": 1.4, "HISS": 1.68, "r²SCAN": 0.85}, "barrier_rests_on_an_extended_curve_in": "r²SCAN", "barrier_on_the_curves_eV": {"HSE06": 0.08, "r²SCAN": 0.01}, "Marcus's_barrier_eV": {"HSE06": 0.01, "DD-r²SCAN": 0.04, "HISS": 0.07, "r²SCAN": 0.0}, "emitted_light_eV": {"HSE06": 0.25, "DD-r²SCAN": 0.43, "HISS": 0.5, "r²SCAN": 0.09}, "its_width_at_0_K_eV": {"DD-r²SCAN": 0.29, "HISS": 0.29}, "absorbed_light_that_frees_the_carrier_eV": {"HSE06": 2.17, "DD-r²SCAN": 2.41, "HISS": 2.73, "r²SCAN": 1.76}, "doubts_on_the_cross_section": "A value over 2.1e-13 cm² passes what s-wave scattering allows at 300 K, so it only shows that the capture is very fast.", "direct_multiphonon_cross_section_at_300_K_cm²": {"HSE06": 1.4e-12, "DD-r²SCAN": 1.4e-13, "HISS": 5.4e-14, "r²SCAN": 5.4e-12}, "its_range_among_the_hybrids_in_decades": 1.4, "in_HSE06": {"coupling_eV_per_u½Å": 0.083, "coupling_taken_at": "Ga_i(+1)", "Sommerfeld_factor_at_300_K": 15.0, "coefficient_at_300_K_cm³_per_s": 3.6e-05, "cross_section_cm²": {"150 K": 2.7e-12, "450 K": 9.9e-13}, "its_activation_energy_near_300_K_eV": -0.02}}, "hole_capture": {"reaction": "Ga_i(+1) + h⁺ → Ga_i(+2)", "centre": "repulsive", "energy_released_eV": {"HSE06": 2.03, "DD-r²SCAN": 2.29, "HISS": 2.38, "r²SCAN": 1.52}, "Marcus's_barrier_eV": {"HSE06": 0.3, "DD-r²SCAN": 0.42, "HISS": 0.36, "r²SCAN": 0.14}, "emitted_light_eV": {"HSE06": 1.04, "DD-r²SCAN": 1.28, "HISS": 1.33, "r²SCAN": 0.61}, "its_width_at_0_K_eV": {"HSE06": 0.36, "DD-r²SCAN": 0.36, "HISS": 0.37, "r²SCAN": 0.34}, "absorbed_light_that_frees_the_carrier_eV": {"HSE06": 2.96, "DD-r²SCAN": 3.26, "HISS": 3.56, "r²SCAN": 2.27}, "direct_multiphonon_cross_section_at_300_K_cm²": {"HSE06": 8.3e-23, "DD-r²SCAN": 1.2e-24, "HISS": "under 1e-24", "r²SCAN": 3.7e-20}, "in_HSE06": {"coupling_eV_per_u½Å": 0.012, "coupling_taken_at": "Ga_i(+1)", "Sommerfeld_factor_at_300_K": 0.0056, "coefficient_at_300_K_cm³_per_s": 8.4e-16, "cross_section_cm²": {"150 K": 1.8e-24, "450 K": 1.1e-21}, "its_activation_energy_near_300_K_eV": 0.16}}, "agreement_between_methods": {"the_level_lies": {"in the gap's upper half": "HSE06, DD-r²SCAN, HISS and r²SCAN"}, "the_lower_barrier_on_the_curves_is": {"the electron's": "HSE06, DD-r²SCAN, HISS and r²SCAN"}, "the_electron's_capture_is": {"inverted": "HSE06, DD-r²SCAN, HISS and r²SCAN"}, "the_hole's_capture_is": {"inverted": "HSE06, DD-r²SCAN, HISS and r²SCAN"}, "range_of_λ_among_the_hybrids_as_percent_of_its_mean": 15}, "atoms_in_HSE06": {"orbital_that_takes_the_carrier": "By Löwdin's projections at x = 0.5 and one k-point, which can make like atoms differ, it has 27% on Ga1 (mostly s), 13% on N3 (mostly p), 9% on N6 (mostly p), 9% on N5 (mostly p) and 7% on Ga2 (mostly p), and 4% on the half of the atoms that is furthest from the defect.", "bonds_and_near_distances_that_change_most_Å_from_+2_to_+1": ["Ga2–N3 2.230 → 3.206", "Ga7–Ga1 2.510 → 2.704", "Ga3–Ga1 2.429 → 2.600", "Ga4–Ga1 2.431 → 2.600", "Ga2–Ga1 2.429 → 2.262", "N2–Ga1 1.944 → 2.092"], "columns": "atom | place at x = 0, in Å from the defect's middle | move to x = 1, in Å | moments at x = 0 and 1, in μB | Bader charges likewise", "nearest_atoms": ["Ga1 | 0.00 0.00 0.00 | 0.39 0.22 0.07 | 0.28 0.00 | 1.13 0.82", "N1 | 0.00 -1.80 0.73 | 0.05 0.05 -0.06 | 0.07 0.00 | -1.69 -1.70", "N2 | -1.56 0.90 0.73 | 0.07 0.02 -0.06 | 0.07 0.00 | -1.69 -1.70", "N3 | 1.56 0.90 0.74 | -0.03 -0.01 0.70 | 0.07 0.00 | -1.69 -1.71", "Ga2 | 1.66 0.96 -1.49 | -0.14 -0.08 -0.28 | 0.03 0.00 | 1.62 1.41", "Ga3 | -1.66 0.96 -1.49 | 0.05 0.00 0.07 | 0.03 0.00 | 1.62 1.66", "Ga4 | 0.00 -1.92 -1.49 | 0.02 0.04 0.07 | 0.03 0.00 | 1.62 1.66", "Ga5 | 1.75 -1.01 1.49 | 0.00 -0.07 0.14 | 0.00 0.00 | 1.65 1.65", "Ga6 | 0.00 2.02 1.49 | -0.06 0.04 0.14 | 0.00 0.00 | 1.65 1.65", "Ga7 | -1.75 -1.01 1.48 | 0.10 0.06 -0.09 | 0.00 0.00 | 1.65 1.67", "N4 | -1.64 -0.94 -1.98 | 0.04 0.02 0.02 | 0.07 0.00 | -1.66 -1.67", "N5 | 1.63 -0.94 -1.98 | 0.00 -0.12 -0.16 | 0.07 0.00 | -1.66 -1.68", "N6 | 0.00 1.89 -1.98 | -0.10 0.06 -0.16 | 0.07 0.00 | -1.66 -1.68"]}, "curves_in_HSE06": {"columns": "x | Q in u½Å | the cell's energy in eV above its own minimum, of Ga_i(+2) | of Ga_i(+1). Brackets mark a point that the curve leaves out, as one charge's electrons are changing their state there or before it, and a dash one that wasn't obtained.", "points": ["-0.65 | -4.29 | 2.696 | (3.721)", "-0.53 | -3.54 | 1.465 | (2.472)", "-0.40 | -2.62 | 0.614 | 1.588", "-0.34 | -2.26 | 0.415 | 1.373", "0.00 | 0.00 | 0.000 | 0.789", "0.17 | 1.10 | 0.039 | 0.676", "0.33 | 2.20 | 0.119 | 0.540", "0.50 | 3.31 | 0.220 | 0.367", "0.67 | 4.41 | 0.359 | 0.189", "0.83 | 5.51 | 0.561 | 0.053", "1.00 | 6.61 | 0.848 | 0.000", "1.28 | 8.45 | 1.569 | 0.185", "1.49 | 9.85 | 2.378 | 0.640", "1.69 | 11.20 | 3.466 | 1.459", "1.88 | 12.42 | (4.849) | 2.686"]}, "host_crystal": {"primitive_cell_Å": ["3.1839 0.0000 0.0000", "-1.5920 2.7574 0.0000", "0.0000 0.0000 5.1846"], "supercell_matrix": [[3, -1, 1], [-2, -3, 2], [1, -2, -2]], "nearest_image_Å": 12.6, "means_over_directions_in_r²SCAN": {"optical_permittivity": 5.43, "static_permittivity": 9.95, "mean_longitudinal_optical_phonon_meV": 91}, "masses_of_one_band_and_valley_in_HSE06": {"electron": {"density_of_states": 0.2, "harmonic_mean": 0.2}, "hole": {"density_of_states": 1.4, "harmonic_mean": 0.51}}}, "notes_on_the_results": {"notes_with_values_in_HSE06_unless_they_name_another_method": ["In HSE06, DD-r²SCAN, HISS and r²SCAN an atom moves by over 0.6 Å, so one straight vibration describes the change only roughly."]}, "run_times": ["HSE06 relaxation and search for lower electronic states in our DFT code, 3 runs (157 atoms): 20 to 25 s each on one H200.", "HSE06 in our DFT code: both charges' relaxations, the points of both curves, and the searches for lower electronic states (157 atoms): 165 s on one H200.", "HSE06 relaxation of the perfect supercell, and band edges in the primitive cell, in our DFT code (156 atoms): 19 s on one H200.", "HSE06 electron–phonon couplings with the band edges in our DFT code (157 atoms): 111 s on one H200.", "DD-r²SCAN in our DFT code: both charges' relaxations, the points of both curves, and the searches for lower electronic states (157 atoms): 320 s on one H200.", "DD-r²SCAN relaxation of the perfect supercell, and band edges in the primitive cell, in our DFT code (156 atoms): 17 s on one H200.", "HISS in our DFT code: both charges' relaxations, the points of both curves, and the searches for lower electronic states (157 atoms): 208 s on one H200.", "HISS relaxation of the perfect supercell, and band edges in the primitive cell, in our DFT code (156 atoms): 28 s on one H200.", "r²SCAN in our DFT code: both charges' relaxations, the points of both curves, and the searches for lower electronic states (157 atoms): 562 s on 32 vCPUs (AMD EPYC).", "r²SCAN relaxation of the perfect supercell, and band edges in the primitive cell, in our DFT code (156 atoms): 12 s on one H200."]}